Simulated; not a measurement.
{"formula": "Ti4CuO2", "space_group": "Cmcm", "property": "Bader charges", "method": {"name": "r²SCAN, with Bader's analysis of the density", "program": "our DFT code", "known_error": "In our tests on over 100 crystals, our DFT code's and VASP's mean charges of an element differed by 0.01 e in the median, and by about 0.3 e at most, in perchlorates, where our DFT code's match a calculation with all the electrons."}, "notes": ["Sites are numbered by element in the order of the structure's list, and are given only where an element's atoms differ by 0.05 e or more.", "A Bader charge is not an oxidation state: in a salt it's usually smaller, and in an alloy it also counts how the atoms share the space.", "Our own script averages the atoms' charges, and gives any maximum of the density on a bond between two like atoms of a non-metal or metalloid to those atoms.", "Electrons between the atoms, as in an electride, count as an atom's unless the density has a maximum there.", "The remaining notes are on the crystal's structure and ground state.", "r²SCAN binds monovalent Cu in oxides too weakly against divalent Cu and the metal, by about 0.1 eV for each Cu atom in our test against measurement. So it makes Cu₂O unstable against CuO and Cu, though the real one is stable."], "values": {"mean_charges_e": {"Ti": 1.21, "Cu": -1.79, "O": -1.52}, "charges_of_unlike_sites_e": {"Ti1": 1.4, "Ti2": 1.02, "Ti3": 1.21}, "mean_basin_volumes_Å3": {"Ti": 10.9, "Cu": 20.0, "O": 10.2}}, "structure": {"cell": {"a": 3.124, "b": 10.209, "c": 10.506}, "sites": [["Ti", "4a", 0, 0, 0], ["Ti", "4c", 0, 0.4233, 0.25], ["Ti", "8f", 0, 0.2602, 0.606], ["Cu", "4c", 0, 0.1136, 0.25], ["O", "8f", 0, 0.3718, 0.0617]], "relaxed_in": "r²SCAN", "starting_structure": "a calculated one from the Alexandria database"}, "ground_state": {"method": "r²SCAN", "program": "our DFT code", "energy_above_hull_meV_per_atom": 50, "magnetic_order": "none"}, "run_times": {"this_property": ["Our DFT code, r²SCAN single point with Bader charges (14 atoms, 576 k-points): 23 s on 16 vCPUs (AMD EPYC)."]}}